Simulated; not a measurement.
{"formula": "Ba2AlSn2F11", "space_group": "P3_2", "property": "orbital make-up of the electronic states", "method": {"name": "r²SCAN, with Löwdin's projections of the states", "program": "our DFT code", "known_error": "In our tests on 61 crystals, our DFT code and VASP agreed within 0.05 eV on a centre and 1 point on a share nine times in ten, but another choice of orbitals often changes a share by 10 to 60% of itself, and typically moves a centre by 0.1 eV, or by 0.3 for an early metal's d and 0.7 for a metal's p."}, "notes": ["Our DFT code projects the states on free atoms' orbitals, made orthogonal by Löwdin's method, and our own script averages over energy, so counts and shares are approximate.", "A shell's centre is the mean energy of the middle 80% of its filled states, over all its element's atoms, and its marks are the means around their 10% and 90% points. Its count includes its share of the bonds, so a formally empty shell has one too.", "What a shell has below the lowest energy that is counted, as in the 2s bands of N, O and F, is left out, so its count can be short.", "Energies are from the valence-band top, and states are counted down to −12 eV, or −17 for Ba 5p and Sn 5s. A shell may have gaps between its marks, so its centre is a mean and needn't be a level. Weight in a distant band can pull a mark far out, and the centre too.", "The shares of the highest filled and the lowest empty state are means over any states that are degenerate with them. Those within 0.3 eV can differ, since a flatter band nearby can outweigh that state.", "The rest of the states lies in shells that aren't named, such as most elements' outer s, or in no orbital, as between the atoms. Most metals' empty p shells aren't projected on, so their neighbours' counts and shares take in part of that weight.", "The empty d shell of Ba is projected on for the shares, and not for the counts.", "The d shell of Ba is wide enough to take in part of the neighbours' states, so its weight in the filled states can be too high.", "These states are calculated without spin–orbit coupling, which would split Ba 5p and Sn 5p.", "The remaining notes are on the crystal's structure and ground state.", "The gap of a halide in r²SCAN is typically 25 to 35% too narrow, by our tests."], "caution": "The crystal's structure or ground state is in some doubt; see the notes after the results.", "values": {"filled_shells": {"Ba 5p": {"electrons_per_atom": 5.9, "centre_eV": -10.81, "lower_mark_eV": -11.1, "upper_mark_eV": -9.7}, "Al 3p": {"electrons_per_atom": 0.5, "centre_eV": -4.95, "lower_mark_eV": -6.0, "upper_mark_eV": -3.5}, "Sn 5s": {"electrons_per_atom": 1.6, "centre_eV": -2.95, "lower_mark_eV": -7.0, "upper_mark_eV": 0.0}, "Sn 5p": {"electrons_per_atom": 0.9, "centre_eV": -3.16, "lower_mark_eV": -5.3, "upper_mark_eV": -0.1}, "F 2p": {"electrons_per_atom": 5.7, "centre_eV": -3.61, "lower_mark_eV": -5.5, "upper_mark_eV": -2.5}}, "shares_within_0.3_eV_of_the_valence_band_top_percent": {"Sn 5s": 48, "F 2p": 34, "Sn 5p": 15, "Ba 5d": 2, "the rest": 2}, "shares_within_0.3_eV_of_the_conduction_band_bottom_percent": {"Sn 5p": 65, "F 2p": 12, "Ba 5d": 9, "Sn 5s": 2, "Al 3p": 1, "the rest": 12}, "shares_of_the_highest_filled_state_percent": {"Sn 5s": 48, "F 2p": 34, "Sn 5p": 14, "Ba 5d": 2, "the rest": 2}, "shares_of_the_lowest_empty_state_percent": {"Sn 5p": 62, "F 2p": 10, "Ba 5d": 10, "Sn 5s": 2, "Al 3p": 1, "the rest": 14}}, "structure": {"cell": {"a": 7.75, "c": 14.889}, "sites": [["Ba", "3a", 0.038, 0.1822, 0], ["Ba", "3a", 0.4735, 0.1171, 0.807], ["Al", "3a", 0.1395, 0.4988, 0.2568], ["Sn", "3a", 0.1046, 0.4025, 0.7457], ["Sn", "3a", 0.3268, 0.2646, 0.5511], ["F", "3a", 0.0674, 0.3497, 0.1573], ["F", "3a", 0.1615, 0.3117, 0.3193], ["F", "3a", 0.2321, 0.604, 0.5624], ["F", "3a", 0.1518, 0.6222, 0.3607], ["F", "3a", 0.0856, 0.6797, 0.2037], ["F", "3a", 0.3227, 0.0887, 0.9689], ["F", "3a", 0.2525, 0.1056, 0.1482], ["F", "3a", 0.2137, 0.2023, 0.712], ["F", "3a", 0.4891, 0.0373, 0.278], ["F", "3a", 0.5416, 0.3311, 0.4483], ["F", "3a", 0.4866, 0.1425, 0.6157]], "relaxed_in": "r²SCAN", "starting_structure": "a calculated one from the Materials Project"}, "ground_state": {"method": "r²SCAN", "program": "our DFT code", "energy_above_hull_meV_per_atom": 48, "magnetic_order": "none"}, "notes_on_the_results": {"notes": ["The highest energy at which Ba 5p holds most of the states is −10.51 eV, and the next band begins 3.40 eV above that.", "The remaining notes are on the crystal's structure and ground state.", "The crystal's relaxation moved far from the starting structure."]}, "run_times": {"this_property": ["Our DFT code, r²SCAN single point with density of states, 2 runs (48 atoms, 48 k-points, 324-point k-mesh for the density of states): 4.9 to 8.4 min each on 16 vCPUs (Intel Xeon).", "Of these, the runs added for the analysis of the shells (methods run: r²SCAN) used 2.2 vCPU-hours.", "Of these, the runs added for the analysis of the band edges (methods run: r²SCAN) used 78 vCPU-minutes.", "A calculation may also rest on runs that weren't added for it."]}}